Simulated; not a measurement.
{"formula": "YRh4Sn6", "space_group": "I-42m", "property": "Bader charges", "method": {"name": "r²SCAN, with Bader's analysis of the density", "program": "our DFT code", "known_error": "In our tests on over 100 crystals, our DFT code's and VASP's mean charges of an element differed by 0.01 e in the median, and by about 0.3 e at most, in perchlorates, where our DFT code's match a calculation with all the electrons."}, "notes": ["Sites are numbered by element in the order of the structure's list, and are given only where an element's atoms differ by 0.05 e or more.", "A Bader charge is not an oxidation state: in a salt it's usually smaller, and in an alloy it also counts how the atoms share the space.", "Our own script averages the atoms' charges, and gives any maximum of the density on a bond between two like atoms of a non-metal or metalloid to those atoms.", "Electrons between the atoms, as in an electride, count as an atom's unless the density has a maximum there.", "The values leave out spin–orbit coupling."], "structure": {"cell": {"a": 6.937, "c": 9.663}, "sites": [["Y", "2a", 0, 0, 0], ["Rh", "8i", 0.1861, 0.1861, 0.4228], ["Sn", "4c", 0, 0.5, 0], ["Sn", "8i", 0.1645, 0.1645, 0.7028]], "relaxed_in": "r²SCAN", "starting_structure": "a calculated one from the Open Quantum Materials Database"}, "values": {"mean_charges_e": {"Y": 1.75, "Rh": -0.95, "Sn": 0.34}, "charges_of_unlike_sites_e": {"Sn1": 0.39, "Sn2": 0.32}, "mean_basin_volumes_Å3": {"Y": 16.7, "Rh": 20.3, "Sn": 22.4}}, "ground_state": {"method": "r²SCAN", "program": "our DFT code", "energy_above_hull_meV_per_atom": 0, "magnetic_order": "none"}, "run_times": {"this_property": ["Our DFT code, r²SCAN single point with Bader charges (11 atoms, 7×7×7 k-mesh): 31 s on 4 vCPUs (AMD EPYC)."]}}